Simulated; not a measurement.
{"material": "amorphous SiO₂/largely crystalline HfO₂ with an oxide layer of 75% Dy and 25% La", "family": "dipole layers between amorphous silica and largely crystalline hafnia", "design": {"dopant": "La", "codopant": "Dy", "share": 75}, "added_cations_1e14_per_cm2": {"Dy": 5.44, "La": 1.81}, "method": "Learned potentials made this structure. NEP89 quenched the two films, and PET-MAD relaxed them, and then, with every mass set to 25 u, melted the middle of the stack at 5000 K, held it at 3200 K for 4.5 ps, cooled it to 1400 K in 9 ps and then to 100 K, and relaxed it. r²SCAN in our DFT code at 500 eV (PAW, Γ point, dipole correction) then relaxed it for up to 12 steps, towards 0.12 eV/Å. Atoms tagged 0 stayed where the potentials put them, and those tagged 2 moved as one body. The undoped stacks' and crystalline oxides' values were calculated beforehand in our DFT code, with the same PAW files. A threshold shift is the vacuum step of a blank, which is the same stack with a layer of HfO₂, less this stack's. The learned potential is poor for open 4f shells, so it melted Y in place of Dy, and only the DFT relaxation tells the two apart. There Dy is trivalent, with its 4f electrons held in the core, so their levels are left out of the gap.", "check_against_measurements": "This method missed its check: for six elements, differences between mean shifts were 0.32 V off, where 0.25 was allowed and predicting no change gives 0.44. That supports a large change's direction, and not its size. The other quantities are unchecked. Measured with Dy alone, in other stacks: about −0.25 V from a 1 nm cap, of which an unknown share reached the interface (Van Elshocht et al., Journal of Vacuum Science and Technology B 27, 209, 2009).", "limits": "There is no silicon channel, gate metal or fixed charge, and the layer was put at the interface by hand. The potentials have no explicit long-range electrostatics. PET-MAD's energies favour large dipoles more than r²SCAN's do, so it probably exaggerates differences between layers. The slab's free faces can set its gap. The melt's height is fixed by an assumed volume for each oxide, which the added thickness mostly repeats.", "note": "This is one small glass. Its step scatters from glass to glass by 0.6 to 1.2 V, depending on the layer, so only the mean of many is a prediction. A state's shares are as our DFT code divides it among the atoms, and another division would give other shares.", "caution": "Some of these results are doubtful; see the notes after them.", "zero_of_the_shifts": "The blank only adds HfO₂ to HfO₂, which should shift nothing, yet its vacuum step lies 0.26 ± 0.05 V from that of the stack with no layer, for an unknown cause. So the zero of these shifts is unsure by about that much, and those from the blank were mostly more negative than the measured ones.", "threshold_shift_of_all_cells_V": {"mean": -0.403, "standard_error": 0.076, "cells": 128, "mean_from_the_stack_with_no_layer": -0.138}, "r2SCAN": {"vacuum_step_hafnia_less_silica_eV": 1.0, "slab_gap_eV": 3.128, "highest_filled_state_shares": {"Si": 0.0, "O": 0.94, "Hf": 0.06, "Dy": 0.0, "La": 0.0}, "lowest_empty_state_shares": {"Si": 0.31, "O": 0.67, "Hf": 0.0, "Dy": 0.01, "La": 0.01}, "threshold_shift_V": -2.528, "largest_force_left_eV_per_angstrom": 2.032, "dopants": {"Dy": {"effective_coordination_number": 5.47, "oxygen_bond_angstrom": 2.284, "share_of_its_oxygens_on_Si": 0.35, "share_of_its_oxygens_on_Hf": 0.69}, "La": {"effective_coordination_number": 5.36, "oxygen_bond_angstrom": 2.409, "share_of_its_oxygens_on_Si": 0.8, "share_of_its_oxygens_on_Hf": 0.4}}, "Si_O_Si_bridges": 41, "oxygens_on_one_Si": 13, "O_O_bonds": 0}, "structure_from_the_learned_potentials": {"cell_angstrom": [10.5, 10.5, 29.0], "elements": "Si O O O O O O O O O Si O Si O O Si Si Si O O O O Si O O O O O Si O O Si O O O Si Si O O O O O O O O Si O Si O O Si Si Si O Si Si Si Si O O Si O O Si O O O Si O O Si O O O Hf Hf Hf O O Hf Hf O O O O Hf O O O Hf O O Hf O O O Hf O O Hf Hf Hf O Hf O O O O Hf O Hf O O O Hf Hf O O O O Hf O Hf O Hf O O O O Hf O O O O O O O Hf O O O O Hf Hf O Dy O Dy O O La O O O O La O O Dy Dy Dy Dy O O", "tags": "10111111100010110000100100100100111111000100100010111111100011001100011121121111111122221112121212122121122122222111212221212212122211211121122211111111111111111111", "positions_angstrom": [[6.508, 4.666, 11.32], [1.604, 3.578, 8.448], [9.38, 1.764, 11.333], [2.066, 2.617, 10.937], [6.711, 6.263, 11.587], [8.601, 10.333, 10.01], [6.539, 0.306, 12.652], [5.337, 4.656, 10.221], [5.609, 9.578, 10.422], [5.848, 6.997, 8.811], [1.526, 3.075, 6.915], [8.261, 9.441, 5.184], [9.237, 3.404, 11.513], [1.726, 1.472, 6.85], [0.343, 9.825, 15.868], [9.754, 8.704, 15.456], [8.939, 3.014, 5.83], [4.393, 4.19, 6.857], [9.164, 0.213, 7.307], [5.529, 4.785, 5.798], [4.172, 1.263, 10.207], [5.599, 0.946, 6.012], [9.341, 0.075, 5.689], [9.25, 6.396, 12.129], [7.541, 5.536, 7.368], [2.897, 3.779, 6.251], [4.191, 2.5, 12.604], [0.413, 10.182, 5.427], [8.28, 0.438, 8.627], [2.31, 7.167, 12.272], [4.138, 5.215, 8.09], [7.196, 8.347, 5.816], [10.308, 3.899, 10.415], [7.656, 8.577, 11.678], [0.583, 10.367, 10.02], [9.887, 0.248, 11.052], [1.537, 9.232, 9.298], [6.052, 4.293, 12.826], [1.435, 9.415, 7.667], [3.192, 10.084, 5.779], [8.231, 4.339, 5.126], [10.022, 10.125, 12.493], [5.116, 2.912, 7.553], [6.744, 0.899, 8.342], [8.331, 6.924, 9.623], [7.1, 5.345, 5.808], [7.702, 2.66, 6.853], [7.386, 6.855, 8.312], [2.988, 9.499, 9.916], [7.171, 6.848, 5.128], [1.377, 3.796, 10.048], [4.766, 5.934, 9.358], [3.265, 1.679, 11.517], [9.246, 3.674, 13.089], [4.379, 10.249, 9.633], [8.133, 7.08, 11.266], [6.255, 9.383, 11.926], [1.708, 10.411, 6.411], [7.702, 8.119, 7.345], [9.097, 1.572, 5.038], [5.013, 3.368, 13.71], [4.177, 4.508, 14.461], [4.488, 10.1, 8.008], [6.295, 1.896, 7.15], [1.241, 7.721, 9.821], [2.841, 0.418, 12.417], [5.653, 8.899, 5.834], [4.717, 10.113, 6.399], [10.487, 3.394, 6.341], [1.965, 5.21, 10.474], [2.264, 6.766, 10.739], [3.787, 6.885, 10.169], [4.69, 5.985, 23.962], [2.88, 9.724, 15.101], [2.104, 0.556, 16.46], [6.128, 9.488, 22.435], [9.89, 2.82, 17.181], [3.867, 5.188, 17.397], [8.194, 1.939, 16.127], [7.638, 1.064, 19.79], [2.721, 7.477, 19.914], [3.431, 0.308, 18.038], [6.224, 9.424, 20.339], [3.662, 5.646, 19.993], [2.248, 5.987, 23.911], [0.878, 2.487, 22.43], [9.94, 9.486, 23.962], [5.014, 0.738, 22.144], [1.646, 7.622, 18.094], [6.23, 1.886, 16.656], [8.908, 2.192, 18.814], [10.262, 7.737, 22.147], [4.974, 9.601, 18.767], [5.015, 7.736, 22.148], [1.14, 6.018, 20.226], [10.264, 4.238, 22.146], [7.497, 7.724, 19.795], [2.248, 2.487, 23.903], [0.973, 4.013, 18.087], [8.794, 4.235, 23.539], [6.131, 2.486, 22.44], [5.296, 4.235, 19.395], [9.94, 5.986, 23.961], [3.289, 6.917, 16.793], [4.155, 7.81, 18.402], [5.014, 4.235, 22.147], [2.289, 0.734, 21.948], [3.668, 3.049, 19.339], [0.879, 5.987, 22.436], [2.248, 9.49, 23.908], [3.542, 4.234, 23.536], [7.499, 2.489, 23.918], [7.542, 4.232, 21.955], [1.245, 2.384, 20.366], [2.11, 4.172, 19.853], [6.775, 8.401, 15.977], [7.541, 0.742, 21.955], [6.266, 2.621, 20.322], [7.541, 7.736, 21.954], [4.689, 9.486, 23.959], [3.542, 0.735, 23.533], [8.577, 9.789, 19.568], [6.128, 5.985, 22.437], [6.391, 6.015, 20.14], [3.543, 7.735, 23.537], [7.498, 9.49, 23.908], [6.662, 8.316, 17.932], [2.292, 4.238, 21.949], [6.307, 0.71, 18.283], [8.793, 7.736, 23.538], [9.942, 2.485, 23.959], [10.262, 0.736, 22.144], [3.568, 9.492, 20.201], [9.472, 4.603, 16.358], [4.689, 2.484, 23.962], [0.944, 2.213, 15.987], [0.916, 0.608, 18.184], [2.214, 0.59, 19.792], [7.499, 5.988, 23.91], [1.053, 9.472, 20.289], [6.019, 3.52, 17.65], [2.291, 7.736, 21.953], [0.879, 9.487, 22.434], [8.794, 0.736, 23.538], [5.234, 8.632, 12.946], [0.042, 6.044, 17.783], [9.246, 7.151, 19.194], [2.642, 3.881, 16.187], [7.773, 3.802, 10.859], [3.67, 1.803, 15.771], [8.341, 1.089, 13.953], [5.962, 10.26, 15.76], [1.755, 5.918, 15.937], [8.364, 9.446, 14.99], [7.26, 6.75, 14.681], [1.543, 9.004, 13.333], [5.952, 2.322, 14.527], [9.283, 7.81, 16.714], [9.213, 5.749, 14.292], [4.553, 0.307, 14.163], [5.324, 6.53, 13.728], [10.278, 9.186, 18.522], [4.873, 7.521, 15.602], [10.332, 7.691, 14.338]]}, "structure_after_r2SCAN": {"cell_angstrom": [10.5, 10.5, 29.0], "elements": "Si O O O O O O O O O Si O Si O O Si Si Si O O O O Si O O O O O Si O O Si O O O Si Si O O O O O O O O Si O Si O O Si Si Si O Si Si Si Si O O Si O O Si O O O Si O O Si O O O Hf Hf Hf O O Hf Hf O O O O Hf O O O Hf O O Hf O O O Hf O O Hf Hf Hf O Hf O O O O Hf O Hf O O O Hf Hf O O O O Hf O Hf O Hf O O O O Hf O O O O O O O Hf O O O O Hf Hf O Dy O Dy O O La O O O O La O O Dy Dy Dy Dy O O", "tags": "10111111100010110000100100100100111111000100100010111111100011001100011121121111111122221112121212122121122122222111212221212212122211211121122211111111111111111111", "positions_angstrom": [[6.31, 4.542, 11.201], [1.604, 3.578, 8.448], [8.957, 1.485, 9.862], [1.849, 2.623, 10.899], [6.467, 6.16, 11.42], [8.574, 9.716, 9.651], [6.546, 0.339, 12.483], [5.037, 4.589, 10.236], [5.574, 9.574, 10.388], [5.848, 6.997, 8.811], [1.526, 3.075, 6.915], [8.261, 9.441, 5.184], [8.902, 3.061, 10.754], [1.726, 1.472, 6.85], [-0.214, 10.076, 15.163], [9.326, 8.755, 15.082], [8.939, 3.014, 5.83], [4.393, 4.19, 6.857], [9.164, 0.213, 7.307], [5.529, 4.785, 5.798], [3.987, 1.243, 10.112], [5.599, 0.946, 6.012], [9.341, 0.075, 5.689], [8.927, 6.07, 12.122], [7.541, 5.536, 7.368], [2.897, 3.779, 6.251], [4.018, 2.456, 12.456], [0.413, 10.182, 5.427], [8.28, 0.438, 8.627], [2.381, 7.14, 12.319], [4.138, 5.215, 8.09], [7.196, 8.347, 5.816], [10.06, 3.724, 9.93], [7.532, 8.42, 11.706], [0.587, 10.296, 9.952], [9.649, 0.016, 10.623], [1.54, 9.17, 9.275], [6.023, 4.099, 12.721], [1.435, 9.415, 7.667], [3.192, 10.084, 5.779], [8.231, 4.339, 5.126], [9.7, 10.435, 12.191], [5.116, 2.912, 7.553], [6.744, 0.899, 8.342], [8.294, 6.8, 9.642], [7.1, 5.345, 5.808], [7.702, 2.66, 6.853], [7.386, 6.855, 8.312], [2.995, 9.389, 9.875], [7.171, 6.848, 5.128], [1.209, 3.794, 9.988], [4.727, 5.946, 9.357], [3.061, 1.668, 11.396], [9.077, 2.901, 12.29], [4.341, 10.228, 9.615], [7.94, 6.919, 11.256], [6.215, 9.392, 11.898], [1.708, 10.411, 6.411], [7.702, 8.119, 7.345], [9.097, 1.572, 5.038], [4.808, 3.343, 13.568], [3.942, 4.522, 14.207], [4.488, 10.1, 8.008], [6.295, 1.896, 7.15], [1.162, 7.716, 9.916], [2.6, 0.4, 12.257], [5.653, 8.899, 5.834], [4.717, 10.113, 6.399], [10.487, 3.394, 6.341], [1.64, 5.219, 10.566], [2.181, 6.722, 10.794], [3.661, 6.809, 10.135], [4.094, 6.039, 23.647], [2.434, 9.683, 14.886], [1.557, 0.618, 16.106], [5.533, 9.542, 22.12], [9.541, 2.828, 17.064], [3.735, 5.404, 17.077], [7.992, 1.886, 15.956], [7.075, 1.159, 19.559], [2.189, 7.578, 19.61], [2.806, 0.395, 17.73], [5.624, 9.449, 20.026], [3.122, 5.755, 19.678], [1.653, 6.041, 23.596], [0.283, 2.541, 22.115], [9.345, 9.541, 23.647], [4.418, 0.792, 21.829], [1.152, 7.717, 17.808], [6.095, 1.907, 16.448], [8.347, 2.289, 18.613], [9.667, 7.791, 21.832], [4.4, 9.716, 18.444], [4.42, 7.79, 21.833], [0.579, 6.056, 19.862], [9.669, 4.292, 21.831], [6.912, 7.797, 19.485], [1.653, 2.541, 23.588], [0.534, 4.072, 17.856], [8.199, 4.289, 23.224], [5.536, 2.541, 22.125], [4.81, 4.389, 18.921], [9.345, 6.04, 23.646], [2.842, 7.003, 16.499], [3.649, 7.917, 18.102], [4.419, 4.29, 21.832], [1.694, 0.788, 21.633], [3.097, 3.321, 18.522], [0.284, 6.042, 22.121], [1.653, 9.544, 23.593], [2.947, 4.288, 23.221], [6.904, 2.543, 23.603], [6.947, 4.286, 21.64], [0.788, 2.435, 20.024], [1.639, 4.256, 19.583], [6.185, 8.402, 15.654], [6.946, 0.796, 21.64], [5.625, 2.708, 19.972], [6.946, 7.79, 21.639], [4.094, 9.54, 23.644], [2.947, 0.789, 23.218], [7.979, 9.873, 19.28], [5.533, 6.039, 22.122], [5.848, 6.066, 19.759], [2.948, 7.789, 23.222], [6.903, 9.544, 23.593], [6.187, 8.357, 17.596], [1.697, 4.292, 21.634], [5.759, 0.783, 18.075], [8.198, 7.79, 23.223], [9.347, 2.539, 23.644], [9.667, 0.79, 21.829], [2.995, 9.592, 19.878], [9.013, 4.615, 16.209], [4.094, 2.538, 23.647], [0.507, 2.339, 15.724], [0.25, 0.68, 17.799], [1.578, 0.61, 19.459], [6.904, 6.042, 23.595], [0.457, 9.512, 19.963], [5.711, 3.604, 17.248], [1.696, 7.79, 21.638], [0.284, 9.541, 22.119], [8.199, 0.79, 23.223], [5.136, 8.718, 12.906], [-0.4, 6.092, 17.66], [8.68, 7.243, 18.9], [2.394, 3.853, 16.24], [7.461, 3.736, 10.389], [3.075, 1.794, 15.372], [8.311, 1.014, 13.831], [5.465, 10.297, 15.68], [1.382, 5.811, 15.789], [7.829, 9.321, 14.741], [6.784, 6.682, 14.494], [1.216, 9.068, 13.062], [5.596, 2.264, 14.466], [9.136, 7.796, 16.369], [8.812, 5.891, 14.342], [4.173, 0.359, 14.037], [4.863, 6.516, 13.436], [9.657, 9.217, 18.262], [4.336, 7.565, 15.222], [9.923, 7.77, 13.95]]}, "notes_on_the_results": {"known_limit": "Where our DFT code holds a lanthanide's 4f shell in the core, it uses pslibrary's PAW files with an added f projector. That projector was set by agreement with VASP, so a repeat in VASP isn't wholly independent. "}, "run_times": ["melt and quench of 2 cells with the learned potential PET-MAD, 64 runs (164 atoms): 2,496 to 7,906 s each on 4 vCPUs (AMD EPYC, Intel Xeon).", "r²SCAN relaxation in our DFT code, 128 runs (164 atoms): 144 to 1,318 s each on 16 vCPUs (AMD EPYC, Intel Xeon).", "HSE06 single point in our DFT code, 4 runs (164 atoms): 440 to 667 s each on 16 vCPUs (AMD EPYC)."]}